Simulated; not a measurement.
{"formula": "WGe2", "space_group": "I4/mmm", "property": "phonon-limited electrical resistivity", "method": {"name": "Harmonic phonons and their coupling to the electrons by linear response in PBEsol, with spin–orbit coupling, and then the Boltzmann equation, whose result our own script scales to the converged plasma energy", "program": "dft", "known_error": "In our tests on 16 heavy metals it gave 0.6 to 1.3 times the measured resistivities, and typically 0.85 times."}, "notes": ["The mesh of phonons stands for a supercell 12 Å wide. The electrons' smearing of 0.4 eV, with which the phonons were calculated, can hide a weak charge-density wave. For the sums over the Fermi surface, the phonons and their coupling were interpolated onto a much denser mesh.", "The resistivity that is given without an axis is the inverse of the conductivity's mean over directions, the mean free path is a mean too, and the plasma energy a root mean square.", "In our tests on 19 superconductors, which were without spin–orbit coupling, λ in PBEsol missed the value inferred from experiment by a factor of 1.4 on average.", "It's in PBEsol since the DFT code's linear response in r²SCAN doesn't take spin–orbit coupling.", "The remaining notes are on the crystal's structure and ground state.", "The measured crystal that matches it was made under high pressure, and may be only metastable at normal pressure.", "A real form can lie above another if it is made at high pressure or temperature. DFT can also misrank two forms, as r²SCAN puts rutile above anatase, and hcp Co above bcc."], "caution": "Some of these results are doubtful; see the notes after them.", "values": {"resistivity_300K_microohm_cm": 35, "resistivity_by_axis_300K_microohm_cm": {"a": 46, "c": 24}, "resistivity_rise_300K_percent_per_K": 0.36, "resistivity_77K_microohm_cm": 5.3, "resistivity_of_8nm_wire_along_best_of_three_axes_300K_microohm_cm": 36, "current_weighted_mean_free_path_300K_nm": 8.1, "drude_lifetime_300K_fs": 12, "electronic_thermal_conductivity_by_wiedemann_franz_300K_W_per_m_K": 21, "plasma_energy_eV": 3.4, "plasma_energy_by_axis_eV": {"a": 2.9, "c": 4.1}, "root_mean_square_fermi_speed_1e6_m_per_s": 0.42, "states_of_both_spins_at_fermi_level_per_eV_per_atom": 0.36, "electron_phonon_coupling_lambda": 0.4, "transport_electron_phonon_coupling": 0.4, "phonon_energy_below_which_half_of_the_transport_coupling_lies_meV": 16, "phonon_energy_below_which_half_of_the_resistivity_at_77K_lies_meV": 15}, "structure": {"cell": {"a": 3.323, "c": 8.179}, "sites": [["W", "2a", 0, 0, 0], ["Ge", "4e", 0, 0, 0.3377]], "relaxed_in": "r²SCAN", "starting_structure": "a calculated one from the Materials Project"}, "ground_state": {"method": "r²SCAN", "program": "dft", "energy_above_hull_meV_per_atom": 127, "magnetic_order": "none"}, "notes_on_the_results": {"notes": ["The values aren't for the structure given, but for the one to which it relaxes again in PBEsol without spin–orbit coupling, where its volume is 0.9% smaller.", "The density of states is averaged over much less than 0.1 eV, and a mean over that range differs from it.", "In μΩ cm, the resistivity is 1207 times the transport coupling, λ_tr, over the square of the plasma energy in eV, times 0.96 for how fully 300 K excites the phonons, and times 0.86 for the rest: the current favours the states that scatter least, and the bands change within kT of the Fermi level. The rise with temperature and the value at 77 K are by Ziman's formula, which at 77 K lay 10 to 80% above the full Boltzmann equation in our tests.", "The wire is a square one along c, the best of three directions at right angles, whose walls scatter every electron diffusely. Wires in other directions may differ: in our two tests on cubic metals, they gave up to 7% more in NiAl, and about twice as much in ReO₃.", "The mean free path isn't scaled to the converged plasma energy, and its convergence with the mesh for the Fermi surface wasn't checked. With an eighth of the points on the mesh for the Fermi surface, the resistivity comes out 6% lower, and changes by up to 7% along single directions, and the wire's differs by 4%. That is usually mostly the coarser mesh's own error, and no error bar. The full mesh's density of states is within 3% of the converged one. The phonons' own mesh wasn't refined. At q = (0.5, 0, 0.5) in the reciprocal axes of the cell that is given, where a distortion would double the primitive cell, the phonons are merely interpolated, so an instability there could be missed.", "The Fermi level lies on a narrow peak, where the density of states is 30% above its mean over about 0.2 eV either way. The smeared phonons don't feel that peak, and scattering would wash it out, so λ may be too high.", "The remaining notes are on the crystal's structure and ground state.", "Another structure of this formula, one from the Materials Project in space group Pnma, lies 58 meV per atom below the crystal."]}, "run_times": {"this_property": ["PBEsol single point (3 atoms, 200 k-points): 4 s on 4 vCPUs (Intel Xeon 6975P-C).", "PBEsol relaxation, 2 runs (3 atoms, 5 steps): 3 s (864 k-points) and 13 s (4,608 k-points) on 4 vCPUs (Intel Xeon 6975P-C).", "PBEsol+SOC DFPT electron–phonon coupling with its ground state, Boltzmann resistivity and Eliashberg equations (3 atoms, 864 k-points, 32-point q-mesh, 16,384-point fine k- and q-mesh): 20 min on 60 vCPUs (AMD EPYC).", "Together these used 20 vCPU-hours."]}}